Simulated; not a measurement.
{"material": "amorphous As₂₉Sb₁₀In₉Se₅₂", "nominal_atomic_percent": {"As": 29.0, "In": 9.0, "Sb": 10.0, "Se": 52.0}, "how_its_cells_were_made": "A learned potential (a NEP) cooled 6 melts of about 100 atoms (starting temperature 1200 K) at 0.7 K/ps, under 0.3 GPa, and another, PET-MAD, annealed them. VASP, in r²SCAN+rVV10 without spin, then relaxed each glass's atoms and volume at 0 K. The melts were cooled under a load, which was chosen to bring six trial glasses near their measured densities. So fast a quench leaves more disorder than a real glass has, and the composition may really crystallise or unmix.", "cell": "Number 4 of 6. One cell's values scatter about the glass's.", "atoms_in_the_cell": {"As": 29, "In": 9, "Sb": 10, "Se": 52}, "structure": {"method": "A learned potential's quench, last relaxed in r²SCAN+rVV10 by our DFT code.", "cubic_cell_side_angstrom": 14.266, "positions_angstrom": {"As": [[3.12, 2.52, 1.01], [3.82, 0.31, 1.88], [1.1, 7.25, 3.77], [11.78, 7.13, 4.28], [13.9, 12.24, 8.28], [12.11, 5.39, 6.0], [10.28, 2.68, 12.76], [8.36, 4.07, 13.44], [4.55, 11.85, 14.14], [0.2, 1.57, 13.97], [1.87, 7.53, 10.03], [8.41, 5.6, 4.64], [8.75, 8.14, 7.91], [3.42, 12.58, 4.99], [13.08, 3.41, 0.65], [13.45, 6.0, 2.75], [8.96, 0.5, 10.39], [13.69, 8.47, 5.17], [1.46, 2.56, 12.12], [11.0, 11.93, 3.18], [7.18, 4.21, 11.16], [1.31, 5.46, 5.49], [4.71, 11.63, 3.04], [1.56, 9.18, 8.14], [3.61, 6.6, 1.42], [6.32, 3.64, 1.37], [0.16, 1.06, 10.69], [13.95, 6.74, 6.96], [12.89, 0.3, 12.51]], "In": [[11.33, 13.88, 6.38], [7.88, 11.2, 1.33], [7.57, 7.34, 1.2], [7.25, 9.72, 4.79], [7.12, 11.53, 11.71], [14.07, 12.04, 4.39], [4.56, 8.7, 12.73], [11.44, 11.41, 13.6], [5.09, 9.29, 8.19]], "Sb": [[0.28, 4.92, 11.48], [10.62, 5.55, 9.98], [9.08, 2.17, 3.89], [2.83, 0.06, 8.21], [8.37, 11.82, 7.93], [6.21, 2.11, 8.05], [9.72, 8.66, 12.03], [3.44, 3.84, 9.6], [12.19, 1.92, 9.26], [0.65, 8.03, 14.11]], "Se": [[13.73, 12.45, 13.13], [7.24, 9.67, 9.77], [12.52, 4.92, 13.12], [5.07, 2.46, 13.86], [6.78, 7.59, 6.67], [2.9, 13.57, 14.16], [9.41, 6.12, 13.98], [12.43, 11.44, 6.47], [11.61, 7.87, 10.3], [8.78, 13.91, 6.29], [7.48, 3.49, 5.47], [1.86, 2.47, 8.04], [7.06, 9.41, 13.74], [4.28, 11.24, 11.82], [7.26, 1.54, 2.15], [2.22, 0.02, 3.66], [11.33, 8.9, 14.06], [5.34, 6.31, 14.02], [12.28, 13.97, 3.72], [10.08, 5.76, 7.38], [8.44, 2.79, 9.45], [3.03, 10.93, 8.74], [4.96, 9.32, 3.55], [1.96, 10.72, 4.67], [2.97, 9.02, 0.64], [12.85, 10.61, 2.49], [11.99, 13.37, 9.28], [10.04, 12.8, 1.1], [4.79, 1.71, 10.25], [6.1, 11.42, 6.75], [8.53, 0.96, 12.69], [0.64, 13.84, 6.79], [1.56, 13.45, 10.35], [6.97, 13.58, 9.85], [7.96, 6.24, 10.35], [9.86, 4.51, 3.02], [0.86, 8.96, 11.69], [4.26, 7.5, 10.39], [11.04, 2.09, 0.71], [4.19, 3.92, 2.65], [6.96, 12.35, 3.5], [8.92, 9.13, 2.7], [14.19, 4.06, 3.98], [3.12, 7.86, 6.92], [1.74, 5.66, 0.15], [6.49, 6.17, 3.31], [9.87, 11.34, 11.47], [9.56, 9.75, 6.33], [12.26, 2.04, 6.77], [6.65, 13.06, 13.87], [13.38, 4.43, 9.2], [5.28, 4.5, 7.88]]}}, "density": {"method": "The volume that VASP's r²SCAN+rVV10 gave after the learned potential's quench.", "known_error": "It was about 4% under the measured density in 32 chalcogenide glasses and films.", "g_per_cm3": 4.88}, "thermal_conductivity": {"method": "Calculated by the harmonic theory of Allen and Feldman, in r²SCAN+rVV10 without spin, by our plane-wave PAW DFT code. That relaxed the cell's atoms again at its volume, to 0.003 eV/Å, and found its force constants by perturbation theory, at 300 eV and Γ. They were interpolated to 4×4×4 wavevectors, with the long-ranged forces of the Born charges. A mode's diffusivity sums its couplings to the others by the heat flux, and we gave that sum's delta function a Gaussian's standard deviation of 0.38 meV, which is four spacings of the lower half of the modes. The modes have Bose–Einstein statistics, and the structure is frozen at every temperature. Anharmonicity, the long free paths of sound waves, any electrons' heat and a film's interfaces are left out.", "known_error": "It usually reads low, and it failed its check on changes. For about 35 chalcogenide glasses and films at room temperature, it gave a median of about 0.75 of the measured value, and 0.6 to 1.15 for eight in ten. Most bulk selenides read about 0.7, as did Ge₂Sb₂Te₅, the best-measured film, while one laboratory's films and two Te-rich glasses mostly read high. It followed the changes among bulk Ge–Ga–Se glasses, but among like tellurides it did worse than assuming none. Other temperatures are unchecked, and many such glasses soften or crystallise below 600 K.", "at_300_k_w_per_m_k": 0.146, "along_x_y_and_z_at_300_k_w_per_m_k": [0.138, 0.152, 0.149], "by_temperature_w_per_m_k": {"100 K": 0.132, "150 K": 0.14, "200 K": 0.144, "250 K": 0.145, "300 K": 0.146, "400 K": 0.147, "500 K": 0.148, "600 K": 0.148}}, "dielectric_response": {"method": "Perturbation theory in r²SCAN+rVV10 by our DFT code, on one shifted k-point, with the ions' part from the harmonic modes at Γ. One soft mode can dominate that part in a cell.", "known_error": "These weren't checked against measurements, and defect levels in a quenched cell's gap can inflate them. In 99 chalcogenide cells the electronic constant was a median 6% above that of a method in VASP, and the static one 9%. In this cell, the program warned that the k-points may be too few for this response.", "electronic_dielectric_constant": 9.36, "static_dielectric_constant": 18.4, "mean_born_charges_e": {"As": 1.13, "In": 3.34, "Sb": 2.77, "Se": -1.74}}, "run_times": ["r²SCAN+rVV10 relaxation, perturbation theory with a field and Allen–Feldman sums in our DFT code (100 atoms): 977 s on 16 vCPUs (AMD EPYC)."]}